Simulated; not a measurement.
{"formula": "Ga2AsP", "space_group": "I-42d", "property": "Seebeck coefficient against doping and temperature", "of": {"carriers": "electrons"}, "method": {"name": "Boltzmann equation at a constant relaxation time, on HSE06's bands with spin–orbit coupling, as our own script fitted them to its levels and r²SCAN's", "program": "The DFT code and BoltzTraP2 26.3.1"}, "notes": ["BoltzTraP2 interpolated the bands from 473 k-points that symmetry leaves distinct, and misses further points near the edges by about 2 meV.", "Each mass is that of one parabolic band with as many electrons and the same conductivity or Seebeck coefficient.", "The values without an axis are for grains of all orientations side by side.", "While one sign of carrier conducts, the coefficient depends on how the relaxation time changes with energy, and not on its length. The second set of values has scattering in proportion to the density of states, which in doped crystals missed measurements by more, nearly always falling short, and sometimes had the wrong sign.", "Doping only moves the Fermi level in the static crystal's bands, which is crude at 10²¹ per cm³. Phonon drag and polarons are left out, and whether the crystal can be so doped or so heated isn't calculated.", "The remaining notes are on the crystal's structure and ground state.", "The gap in r²SCAN is typically 20 to 30% too narrow, by our tests."], "caution": "Some of these results are doubtful; see the notes after them.", "structure": {"cell": {"a": 5.558, "c": 11.104}, "sites": [["Ga", "8d", 0.2621, 0.25, 0.125], ["As", "4a", 0, 0, 0], ["P", "4b", 0, 0, 0.5]], "relaxed_in": "r²SCAN", "starting_structure": "a calculated one from the Alexandria database"}, "values": {"net_doping_per_cm3": [1e+18, 1e+19, 1e+20, 1e+21], "seebeck_coefficient_microvolt_per_K": {"300 K": [-542, -351, -175, -41], "600 K": [-640, -442, -248, -88], "900 K": [-693, -495, -299, -128]}, "seebeck_coefficient_with_scattering_by_density_of_states_microvolt_per_K": {"300 K": [-308, -128, -77, -13], "600 K": [-491, -298, -148, -44], "900 K": [-584, -388, -208, -74]}, "seebeck_coefficient_by_axis_microvolt_per_K": {"a": {"300 K": [-542, -352, -177, -42], "600 K": [-642, -444, -250, -89], "900 K": [-695, -497, -301, -130]}, "c": {"300 K": [-541, -349, -172, -39], "600 K": [-636, -439, -245, -84], "900 K": [-689, -490, -295, -123]}}, "conductivity_over_relaxation_time_1e18_per_ohm_m_s": {"300 K": [0.12, 1.1, 11, 91], "600 K": [0.1, 1.0, 10, 88], "900 K": [0.097, 0.97, 9.5, 85]}, "conductivity_over_relaxation_time_by_axis_1e18_per_ohm_m_s": {"a": {"300 K": [0.12, 1.2, 11, 94], "600 K": [0.11, 1.1, 11, 91], "900 K": [0.1, 1.0, 9.8, 89]}, "c": {"300 K": [0.11, 1.1, 11, 84], "600 K": [0.1, 1.0, 9.8, 81], "900 K": [0.091, 0.91, 8.9, 77]}}, "fermi_level_above_the_conduction_band_bottom_eV": {"300 K": [-0.06, 0.0, 0.07, 0.25], "600 K": [-0.22, -0.1, 0.03, 0.24], "900 K": [-0.4, -0.22, -0.04, 0.22]}, "conductivity_mass_in_electron_masses": {"300 K": [0.24, 0.25, 0.26, 0.31], "600 K": [0.27, 0.27, 0.27, 0.32], "900 K": [0.29, 0.29, 0.3, 0.33]}, "seebeck_mass_in_electron_masses": {"300 K": [1.5, 1.5, 1.7, 1.4], "600 K": [1.6, 1.6, 1.6, 1.5], "900 K": [1.6, 1.6, 1.6, 1.6]}, "highest_power_factor_over_relaxation_time_1e10_W_per_m_K2_s": {"300 K": 34, "600 K": 78, "900 K": 140}, "doping_at_that_power_factor_per_cm3": {"300 K": 2e+20, "600 K": 3e+20, "900 K": 1e+21}, "seebeck_coefficient_at_that_power_factor_microvolt_per_K": {"300 K": -144, "600 K": -155, "900 K": -128}, "gap_of_these_bands_eV": 2.0}, "ground_state": {"method": "r²SCAN", "program": "dft", "energy_above_hull_meV_per_atom": 3, "magnetic_order": "none"}, "notes_on_the_results": {"notes": ["The bands are r²SCAN's, corrected by a fit to HSE06's own levels at 58 k-points. Near the edges the fit misses a point that is left out of it by about 12 meV, on average.", "The bands have a gap of 2.00 eV, against a gap of 1.59 eV in r²SCAN with spin–orbit coupling.", "Within 0.3 eV of their bottom, the conduction bands have minima at Γ (one valley), at the zone-boundary point k = (0.5, 0.5, 0) (2 valleys, shared by 2 bands, 0.03 eV higher), at a point near k = (0, 0, 0.33) (2 valleys, 0.05 eV higher), at the zone-boundary point k = (0, 0, 1) (one valley, shared by 3 bands of one spin, 0.05 eV higher) and further off at other points. Here k is in the reciprocal axes of the conventional cell. Near the conduction band's bottom the fit misses one of HSE06's own levels by 39 meV, so a valley there may be only the fit's, and the electrons' masses and coefficients may be well off. Valleys with a barrier of under 15 meV between them count as one. Where the coupling parts the spins, a valley that is named for a point may lie beside it.", "The highest power factor is sought among the dopings of 10¹⁷ to 10²¹ per cm³ that give the coefficient the carriers' own sign, and leave the Fermi level within 0.5 eV of the gap. At 900 K it is still rising at one of those limits.", "The remaining notes are on the crystal's structure and ground state.", "An estimate puts this formula's other structure higher. It rests on a stored DFT result in the DFT code's r²SCAN+rVV10, shifted by a fit to the scale of the DFT code's r²SCAN. Only the shift depends on a structure that a learned potential relaxed."], "on_the_method": {"known_error": "In our only tests with gaps over 1 eV in r²SCAN, on three oxides and TiCoSb, whose gaps reach 2.2 eV, it fell short of all 14 measured coefficients, typically by a third."}}, "run_times": {"this_property": ["r²SCAN+SOC single point with band energies, 6 runs (8 atoms, 75 k-points): from 11 s (bands at 30 k-points) to 37 s (bands at 130 k-points) on 16 vCPUs (AMD EPYC), summing to 2.2 min.", "r²SCAN+SOC single point with band energies, 2 runs (8 atoms, 75 k-points, bands at 6 k-points): 18 to 20 s each on 4 vCPUs (AMD EPYC).", "Gaussian-process model of a hybrid's correction to the bands, 4 runs: 2 to 4 s each on 4 vCPUs (AMD EPYC), summing to 13 s.", "HSE06+SOC single point with band energies, 3 runs (8 atoms, 3×3×3 k-mesh, light settings): from 2.0 min (bands at 16 k-points) to 3.0 min (bands at 20 k-points) on 16 vCPUs (AMD EPYC), summing to 7.5 min.", "BoltzTraP2, band interpolation and Boltzmann transport (8 atoms, 18 bands, 473 irreducible k-points): 23 s on 4 vCPUs (AMD EPYC).", "BoltzTraP2, band interpolation and search for valleys (8 atoms, 18 bands, 473 irreducible k-points): 21 s on 4 vCPUs (AMD EPYC).", "Together these used 2.7 vCPU-hours."]}}